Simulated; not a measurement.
{"formula": "Sr2RhSbO6", "space_group": "P2_1/c", "property": "point defect", "of": {"defect": "La on Sr's site"}, "method": {"name": "HSE06 supercell at one k-point, with the atoms held where r²SCAN left them after a search in PBEsol, and corrected for its size", "program": "VASP 6.6.1, with our DFT code for the band gap and the permittivities, and pydefect 0.10.1 for the correction"}, "notes": ["Charges from +1 to −1 were calculated, in a supercell of 80 atoms whose images lie 11.2 Å apart. There, at one mean-value k-point, away from Γ, VASP relaxed ten defect structures with PBEsol, and then, with r²SCAN, the best at each charge that the defect held. A relaxation stops, often at its first step in the second functional, once it is predicted to gain under 4 meV more in the first or 8 meV in the second, and that gain is counted. One that runs out of steps may have up to 50 meV left. The size correction (after Kumagai and Oba) uses a static permittivity of 14.4 to 15.7 by axis.", "Only the nearest neighbours are listed, so longer bonds may be left out.", "A shallow level's depth isn't the hybrid's own, since the model takes its mass and permittivity from the study in r²SCAN."], "caution": "Some of these results are doubtful; see the notes after them.", "values": {"host_band_gap_eV": 2.03, "stable_charges": [1, 0], "transition_levels": [{"charges": "+1/0", "above_valence_band_eV": 1.93, "below_conduction_band_eV": 0.1, "kind": "shallow donor"}]}, "structure": {"cell": {"a": 5.649, "b": 5.61, "c": 9.743, "beta": 125.35}, "sites": [["Sr", "4e", 0.2438, 0.0292, 0.7491], ["Rh", "2a", 0, 0, 0], ["Sb", "2d", 0.5, 0, 0.5], ["O", "4e", 0.1867, 0.2125, 0.464], ["O", "4e", 0.253, 0.7211, 0.464], ["O", "4e", 0.3238, 0.0086, 0.255]], "relaxed_in": "r²SCAN", "starting_structure": "a calculated one from the Alexandria database"}, "ground_state": {"method": "r²SCAN", "program": "our DFT code", "energy_above_hull_meV_per_atom": 19, "magnetic_order": "none"}, "notes_on_the_results": {"notes": ["VASP then ran HSE06 on two of the defect's structures and on the perfect cell, with the atoms held. Those are the states that were stable in r²SCAN or might become so, with any other spin that lay lowest in PBEsol but that neither of the two could hold, and the hybrid hasn't tested any other charge. The valence-band top is the perfect cell's highest level, moved by r²SCAN's step from its k-point to the true top, and the gap of 2.0 eV is HSE06's by our DFT code. These values leave out spin–orbit coupling, which narrows the ground state's gap by 0.04 eV.", "As the Fermi level rises through the gap, the defect's charge goes from +1 to 0. (+1/0) is shallow: no deeper state of its electron was found, and a hydrogen-like model with a calculated band mass of 1.7 free-electron masses binds it by roughly 0.099 eV. No negative state was found to be stable in the gap.", "Counting from the valence-band top, the study from r²SCAN's energies, in the same gap, has (+1/0) shallow, about 0.099 eV from the conduction-band bottom by a hydrogen-like model.", "At a charge of +1, it has 9 O at 2.44 to 2.93 Å, where Sr had 9 O at 2.47 to 3.05 Å.", "In HSE06 some of the charge is in a band at a charge of 0, so that state is left out.", "Where La has a partly filled d or f shell, its levels are less sure, since its structures and spins come from semilocal functionals, and a hybrid too can misplace such a shell. This method can miss carriers that trap themselves on low-spin Co in its oxides, so it may miss one on Rh here, and a shallow level may in truth be deep. At a charge of −1 the extra electrons spread widely from each of the search's usual starting structures that settled in PBEsol, whose conduction band lies too low. So four distorted starting structures were relaxed again at a k-point where that band lies 0.19 eV higher. None gave a settled structure with those electrons localised in the gap. A DX centre isn't ruled out.", "These further numbers aren't settled. A state at a charge of 0 isn't counted, since some of the charge is in a band. If it is counted, then by HSE06's own states, at +1 and 0, (+1/0) lies 0.02 eV below the conduction-band bottom. The energy of so spread an electron depends on the cell. At its one k-point, the perfect crystal's lowest empty level lies 0.27 eV above the conduction-band bottom, and the electron gains up to 0.13 eV by exchange with itself.", "The remaining notes are on the crystal's structure and ground state.", "In our tests on compounds of Rh, Ir, Pd, Pt or Au with oxygen or a halogen, so narrow a gap in r²SCAN was typically 45 to 65% narrower than HSE06's, which may itself be too wide."], "on_the_method": {"known_error": "Twenty donors' levels were 0.13 eV from measured ones on average, but the eight deeper than 0.1 eV were 0.3 off and the worst 1.2."}}, "run_times": {"this_property": ["Our DFT code, r²SCAN single point (20 atoms, 36 k-points): 11 s on 4 vCPUs (Intel Xeon).", "Our DFT code, HSE06 single point with band energies (20 atoms, 75 k-points, bands at 1 k-point): 3.1 min on 16 vCPUs (Intel Xeon).", "Our DFT code, r²SCAN single point with band energies (20 atoms, 80 k-points, bands at 4 k-points): 16 s on 4 vCPUs (Intel Xeon).", "Our DFT code, r²SCAN DFPT Γ-point phonons, permittivity and Born charges with their ground state (20 atoms, 96 k-points, further k-points of its own for the field's response): 2.6 min on 16 vCPUs (Intel Xeon).", "pydefect, finite-size charge corrections, 10 runs: 2 to 3 s each on 4 vCPUs, summing to 28 s.", "Its runs, timed or not, include those on the perfect crystal, and the semilocal search for the defect's structures."]}}